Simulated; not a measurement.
{"formula": "ZnGeP2", "space_group": "I-42d", "property": "a first look at the mean thermal expansion and, from orthorhombic up, each axis's", "method": {"name": "quasi-harmonic phonons in a learned potential, starting from the crystal as relaxed in r²SCAN", "program": "the learned potential PET-OMat", "settings": {"potential": "PET-OMat"}, "run_in": "PET-OMat", "by_quantity": ["bulk modulus: PET-OMat, Reuss's bound at 300 K, on a structure that the potential relaxed and DFT didn't", "Grüneisen parameter: PET-OMat, quasi-harmonic to first order, on a structure that the potential relaxed and DFT didn't, at 300 K", "heat capacity: PET-OMat, quasi-harmonic to first order, at constant pressure, on a structure that the potential relaxed and DFT didn't, at 300 K", "linear thermal expansion: PET-OMat, quasi-harmonic to first order, on a structure that the potential relaxed and DFT didn't, at 300 K; a mean over directions", "mean linear thermal expansion: PET-OMat, quasi-harmonic to first order, on a structure that the potential relaxed and DFT didn't; a mean over directions"], "in_general": "The potential, not DFT, relaxes the crystal, whose phonons are calculated with it pulled and pushed. Grüneisen's relation gives the expansion, at the volume of 0 K. A potential's phonons can change erratically with strain. Which axis expands most is often wrong. The potential gives the forces and stresses. Our own scripts relax the crystal and take its compliance and force constants by finite differences, phonopy interpolates those, and the scripts sum over the modes.", "caveats": ["This first-order formula was chosen here over the full quasi-harmonic one because it matched measured expansions better, and this crystal may have been among those compared."]}, "caution": "Some of these results are doubtful; see the notes after them.", "values": {"mean_linear_thermal_expansion_at_300_K_by_a_learned_potential_in_10⁻⁶/K": 7.6, "mean_linear_thermal_expansion_from_300_to_1000_K_by_a_learned_potential_in_10⁻⁶/K": 8.6, "mean_Grüneisen_parameter_at_300_K_by_a_learned_potential": 0.93, "thermal_pressure_coefficient_at_300_K_by_a_learned_potential_in_MPa/K": 1.67, "Reuss_bulk_modulus_at_300_K_by_a_learned_potential_in_GPa": "72.3 (and 73.7 at 0 K without vibrations)", "heat_capacity_at_constant_pressure_at_300_K_by_a_learned_potential_in_J/(K·mol_of_atoms)": 22.2, "thermal_expansion_along_a_at_300_K_by_a_learned_potential_in_10⁻⁶/K": 8.0, "thermal_expansion_along_b_at_300_K_by_a_learned_potential_in_10⁻⁶/K": 8.0, "thermal_expansion_along_c_at_300_K_by_a_learned_potential_in_10⁻⁶/K": 6.9}, "structure": {"cell": {"a": 5.447, "c": 10.73}, "sites": [["Zn", "4a", 0, 0, 0], ["Ge", "4b", 0, 0, 0.5], ["P", "8d", 0.2542, 0.25, 0.125]], "relaxed_in": "r²SCAN", "starting_structure": "a measured one from the Crystallography Open Database"}, "notes_on_the_results": {"notes": ["Thermal expansion, quasi-harmonic to first order, in the learned potential PET-OMat, which learned PBE. The potential itself relaxed the crystal, to 20.48 Å³ per atom, and every value here is for that structure, which DFT didn't relax. The phonons are on a dense mesh, with the crystal pulled and pushed a little. The axes are those of its cell in I-42d, with a = 5.50 and c = 10.84 Å. The values along them are very unsure: the length of our pulls alone can part two equivalent directions by 10 × 10⁻⁶/K, as it did when hcp Zr was treated as orthorhombic. It leaves out electrons, spins, defects, melting and other changes of phase, and any anharmonicity beyond the modes' shift with strain.", "At 300 K the mean linear coefficient is 7.6 × 10⁻⁶/K: 8.0 across c and 6.9 along c. The mean coefficient is 2.9 at 100 K, 6.3 at 200 K, 8.2 at 400 K, 8.5 at 500 K, 8.7 at 700 K, 8.9 at 1000 K and 8.9 at 1300 K, and averages 8.6 from 300 to 1000 K. The modes and the stiffness are kept as at 0 K, so a real crystal's coefficient usually rises further when hot.", "At 300 K the coefficient is the mean Grüneisen parameter, 0.93, times the heat capacity, 1.78 J/(K cm³), over three times the bulk modulus, 72.8 GPa by Reuss's bound, all at the volume that zero-point motion gives at 0 K. The first two multiply to the thermal pressure coefficient, by which the pressure rises at fixed volume: 1.67 MPa/K.", "The lowest third of the modes, at 99 cm⁻¹ on average and with 46% of their kinetic energy on Zn, have a Grüneisen parameter of 0.23, and add 0.7 × 10⁻⁶/K to the mean coefficient. For the middle third (247 cm⁻¹, 48% on P) those are 1.33 and 3.6, and for the highest (353 cm⁻¹, 81% on P) 1.36 and 3.3.", "If the cell were held, the thermal pressure would grow by 1.69 across c and 1.62 along c, in MPa/K. The compliances that turn that into strain, at the volume of 0 K, are S₁₁ + S₁₂ = 7.98, S₁₃ = −3.37 and S₃₃ = 11.2 per TPa.", "Zero-point motion changes the static crystal's volume by +0.56%, and warming to 300 K by a further +0.39%. That takes the bulk modulus from the static crystal's 73.7 GPa to 72.3. The heat capacity at 300 K is 22.1 J/(K·mol of atoms) at constant volume, and 22.2 at constant pressure."], "on_the_method": {"caveats": ["The phonons are on a dense mesh, with the crystal pulled and pushed a little. The axes are those of its cell in I-42d, with a = 5.50 and c = 10.84 Å. The values along them are very unsure: the length of our pulls alone can part two equivalent directions by 10 × 10⁻⁶/K, as it did when hcp Zr was treated as orthorhombic. It leaves out electrons, spins, defects, melting and other changes of phase, and any anharmonicity beyond the modes' shift with strain."]}}, "run_times": {"this_calculation": ["The learned potential PET-OMat, relaxation (8 atoms): 8 s on 4 vCPUs (AMD EPYC).", "The learned potential PET-OMat, relaxation, and quasi-harmonic phonons in supercells (8-atom unit cell): 2.2 min on 4 vCPUs (AMD EPYC).", "Together these used 9.3 vCPU-minutes."]}}